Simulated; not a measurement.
{"formula": "CsHI4", "space_group": "P-1", "property": "Bader charges", "method": {"name": "r²SCAN+rVV10, with Bader's analysis of the density", "program": "our DFT code", "known_error": "In our tests on over 100 crystals, our DFT code's and VASP's mean charges of an element differed by 0.01 e in the median, and by about 0.3 e at most, in perchlorates, where our DFT code's match a calculation with all the electrons."}, "notes": ["Sites are numbered by element in the order of the structure's list, and are given only where an element's atoms differ by 0.05 e or more.", "A Bader charge is not an oxidation state: in a salt it's usually smaller, and in an alloy it also counts how the atoms share the space.", "Our own script averages the atoms' charges, and gives any maximum of the density on a bond between two like atoms of a non-metal or metalloid to those atoms.", "The values leave out spin–orbit coupling.", "The remaining notes are on the crystal's structure and ground state.", "The gap of a halide in r²SCAN+rVV10 is typically 25 to 35% too narrow, by our tests.", "With spin–orbit coupling a gap in r²SCAN+rVV10 is usually too narrow, so it needn't be nearer the real one than the gap without."], "caution": "The crystal's structure or ground state is in some doubt; see the notes after the results.", "structure": {"cell": {"a": 7.817, "b": 7.566, "c": 9.218, "alpha": 106.96, "beta": 100.72, "gamma": 92.56}, "sites": [["Cs", "2i", 0.1813, 0.2212, 0.353], ["H", "2i", 0.3273, 0.2196, 0.8951], ["I", "2i", 0.1205, 0.2342, 0.916], ["I", "2i", 0.2984, 0.6604, 0.7208], ["I", "2i", 0.3297, 0.7401, 0.4312], ["I", "2i", 0.3743, 0.795, 0.1361]], "relaxed_in": "r²SCAN+rVV10", "starting_structure": "a calculated one from the Alexandria database"}, "values": {"mean_charges_e": {"Cs": 0.84, "H": 0.01, "I": -0.21}, "charges_of_unlike_sites_e": {"I1": -0.1, "I2": -0.36, "I3": -0.1, "I4": -0.28}, "mean_basin_volumes_Å3": {"Cs": 40.6, "H": 7.1, "I": 50.2}}, "ground_state": {"method": "r²SCAN+rVV10", "program": "our DFT code", "energy_above_hull_meV_per_atom": 37, "magnetic_order": "none"}, "notes_on_the_results": {"notes": ["The basins leave out 2% of the cell, where the density is under 0.001 electrons per bohr³.", "The remaining notes are on the crystal's structure and ground state.", "The crystal's relaxation moved far from the starting structure.", "Started from a learned potential's guess instead, DFT relaxes the crystal into another form, with space group P-1 and 41.24 Å³ per atom, which is 15 meV per atom lower, and which the energy above the hull doesn't count."]}, "run_times": {"this_property": ["Our DFT code, r²SCAN+rVV10 single point with Bader charges (12 atoms, 96 k-points): 30 s on 16 vCPUs (Intel Xeon)."]}}